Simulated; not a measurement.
{"series": "A free film of a compound in the phase non-polar orthorhombic (Pbcn) with (110) faces, 3 layers of cations thick, at its crystal's own lattice, bare", "what_changes": "the compound", "about": "These values are gathered from the members' own records, and the series may have further members that aren't given here. A pair of members is compared in the methods that have both. The methods disagree on it if two put it in opposite orders, each by more than any stated margin, and it's otherwise too close to tell if one is within that margin. Signs are counted likewise. A percentage is null where the mean size is within the margin. Agreement between methods doesn't show that they're right.", "quantities": [{"quantity": "the mean surface energy of its two faces, in J/m²", "methods_and_checks": ["Single points, in VASP unless another code is named, on r²SCAN+rVV10 structures that the learned potential PET-MAD searched, at 0 K with static nuclei. One-shot HSE06 is HSE06's energy and levels on r²SCAN+rVV10's orbitals, without self-consistency. r²SCAN+rVV10's bare surface energies, as means over Wulff shapes, against 17 measured on oxides, nearly all by calorimetry on powders: 28% off on average (our mark is 25%), and 7 are too large in size; the changes between them are 79% off (mark 50%), and 37 of 49 go the right way. This missed our marks. The measurements disagree too: monoclinic ZrO2 has 3.45 J/m² by its heat of solution (Radha et al., 2009), and 1.93 by that of adsorbing water (Drazin and Castro, 2015). r²SCAN+rVV10's shifts of the outer atoms, against 18 from diffraction on TiO2, Al2O3, MgO and ZnO: 64% off on average (our mark is 40%), and 12 are too large in size; 16 of 18 have the right sign. This missed our marks. A search with twice the effort, from another seed, found a lower form, by over 0.02 J/m², in 0 of 40 bare films that keep their phase. The largest gain was 0.00 J/m², or 0% of their mean surface energy. The records give the forms so found, but a film with no such start may have missed as much."], "members": [{"member": "HfO2", "r²SCAN+rVV10": 1.805, "r²SCAN": 1.598, "PBEsol": 1.454, "LDA": 1.607, "one-shot HSE06": 1.461, "HSE06": 1.456}, {"member": "ZrO2", "note": "A film that we count as having left this phase is 0.03 J/m² lower in r²SCAN+rVV10. ZrO2's free Pbcn crystal isn't quite a minimum in r²SCAN+rVV10. ", "r²SCAN+rVV10": 1.644, "r²SCAN": 1.462, "PBEsol": 1.319, "LDA": 1.473, "one-shot HSE06": 1.403, "HSE06": 1.397}, {"member": "Hf0.5Zr0.5O2", "r²SCAN+rVV10": 1.734, "r²SCAN": 1.533, "PBEsol": 1.394, "LDA": 1.549, "one-shot HSE06": 1.404, "HSE06": 1.401}], "agreement": {"margin": 0.02, "all methods": {"on_each_member's_sign": {"agree": 3, "disagree": 0}, "on_each_pair's_order": {"agree": 2, "disagree": 0, "too_close_to_tell": 1}}, "r²SCAN against r²SCAN+rVV10": {"on_each_member's_sign": {"agree": 3, "disagree": 0}, "on_each_pair's_order": {"agree": 3, "disagree": 0}, "mean_difference": -0.197, "mean_absolute_difference_as_percent_of_the_mean_size": 11.4, "mean_absolute_difference_in_changes_between_members_as_percent_of_their_mean_size": 15.5}, "PBEsol against r²SCAN+rVV10": {"on_each_member's_sign": {"agree": 3, "disagree": 0}, "on_each_pair's_order": {"agree": 3, "disagree": 0}, "mean_difference": -0.339, "mean_absolute_difference_as_percent_of_the_mean_size": 19.6, "mean_absolute_difference_in_changes_between_members_as_percent_of_their_mean_size": 16.1}, "LDA against r²SCAN+rVV10": {"on_each_member's_sign": {"agree": 3, "disagree": 0}, "on_each_pair's_order": {"agree": 3, "disagree": 0}, "mean_difference": -0.185, "mean_absolute_difference_as_percent_of_the_mean_size": 10.7, "mean_absolute_difference_in_changes_between_members_as_percent_of_their_mean_size": 16.8}, "one-shot HSE06 against r²SCAN+rVV10": {"on_each_member's_sign": {"agree": 3, "disagree": 0}, "on_each_pair's_order": {"agree": 2, "disagree": 0, "too_close_to_tell": 1}, "mean_difference": -0.305, "mean_absolute_difference_as_percent_of_the_mean_size": 17.7, "mean_absolute_difference_in_changes_between_members_as_percent_of_their_mean_size": 64.0}, "HSE06 against r²SCAN+rVV10": {"on_each_member's_sign": {"agree": 3, "disagree": 0}, "on_each_pair's_order": {"agree": 2, "disagree": 0, "too_close_to_tell": 1}, "mean_difference": -0.31, "mean_absolute_difference_as_percent_of_the_mean_size": 17.9, "mean_absolute_difference_in_changes_between_members_as_percent_of_their_mean_size": 63.4}}}, {"quantity": "the film's energy over the compound's usual crystal, in meV per cation", "methods_and_checks": ["Single points, in VASP unless another code is named, on r²SCAN+rVV10 structures that the learned potential PET-MAD searched, at 0 K with static nuclei. One-shot HSE06 is HSE06's energy and levels on r²SCAN+rVV10's orbitals, without self-consistency. r²SCAN+rVV10's bare surface energies, as means over Wulff shapes, against 17 measured on oxides, nearly all by calorimetry on powders: 28% off on average (our mark is 25%), and 7 are too large in size; the changes between them are 79% off (mark 50%), and 37 of 49 go the right way. This missed our marks. The measurements disagree too: monoclinic ZrO2 has 3.45 J/m² by its heat of solution (Radha et al., 2009), and 1.93 by that of adsorbing water (Drazin and Castro, 2015). r²SCAN+rVV10's shifts of the outer atoms, against 18 from diffraction on TiO2, Al2O3, MgO and ZnO: 64% off on average (our mark is 40%), and 12 are too large in size; 16 of 18 have the right sign. This missed our marks. A search with twice the effort, from another seed, found a lower form, by over 0.02 J/m², in 0 of 40 bare films that keep their phase. The largest gain was 0.00 J/m², or 0% of their mean surface energy. The records give the forms so found, but a film with no such start may have missed as much."], "members": [{"member": "HfO2", "r²SCAN+rVV10": 855.4, "r²SCAN": 743.6, "PBEsol": 725.4, "LDA": 839.4, "one-shot HSE06": 660.5, "HSE06": 658.7}, {"member": "ZrO2", "note": "A film that we count as having left this phase is 0.03 J/m² lower in r²SCAN+rVV10. ZrO2's free Pbcn crystal isn't quite a minimum in r²SCAN+rVV10. ", "r²SCAN+rVV10": 810.8, "r²SCAN": 720.0, "PBEsol": 695.6, "LDA": 796.8, "one-shot HSE06": 678.7, "HSE06": 679.9}, {"member": "Hf0.5Zr0.5O2", "r²SCAN+rVV10": 840.3, "r²SCAN": 734.0, "PBEsol": 716.1, "LDA": 827.4, "one-shot HSE06": 656.3, "HSE06": 656.9}], "agreement": {"margin": 3.0, "all methods": {"on_each_member's_sign": {"agree": 3, "disagree": 0}, "on_each_pair's_order": {"agree": 0, "disagree": 2, "too_close_to_tell": 1}}, "r²SCAN against r²SCAN+rVV10": {"on_each_member's_sign": {"agree": 3, "disagree": 0}, "on_each_pair's_order": {"agree": 3, "disagree": 0}, "mean_difference": -103.0, "mean_absolute_difference_as_percent_of_the_mean_size": 12.3, "mean_absolute_difference_in_changes_between_members_as_percent_of_their_mean_size": 47.1}, "PBEsol against r²SCAN+rVV10": {"on_each_member's_sign": {"agree": 3, "disagree": 0}, "on_each_pair's_order": {"agree": 3, "disagree": 0}, "mean_difference": -123.0, "mean_absolute_difference_as_percent_of_the_mean_size": 14.7, "mean_absolute_difference_in_changes_between_members_as_percent_of_their_mean_size": 33.2}, "LDA against r²SCAN+rVV10": {"on_each_member's_sign": {"agree": 3, "disagree": 0}, "on_each_pair's_order": {"agree": 3, "disagree": 0}, "mean_difference": -14.3, "mean_absolute_difference_as_percent_of_the_mean_size": 1.7, "mean_absolute_difference_in_changes_between_members_as_percent_of_their_mean_size": 7.0}, "one-shot HSE06 against r²SCAN+rVV10": {"on_each_member's_sign": {"agree": 3, "disagree": 0}, "on_each_pair's_order": {"agree": 1, "disagree": 2}, "mean_difference": -170.0, "mean_absolute_difference_as_percent_of_the_mean_size": 20.4, "mean_absolute_difference_in_changes_between_members_as_percent_of_their_mean_size": 140.8}, "HSE06 against r²SCAN+rVV10": {"on_each_member's_sign": {"agree": 3, "disagree": 0}, "on_each_pair's_order": {"agree": 0, "disagree": 2, "too_close_to_tell": 1}, "mean_difference": -170.0, "mean_absolute_difference_as_percent_of_the_mean_size": 20.4, "mean_absolute_difference_in_changes_between_members_as_percent_of_their_mean_size": 147.5}}}, {"quantity": "the film's gap, in eV", "methods_and_checks": ["Single points, in VASP unless another code is named, on r²SCAN+rVV10 structures that the learned potential PET-MAD searched, at 0 K with static nuclei. One-shot HSE06 is HSE06's energy and levels on r²SCAN+rVV10's orbitals, without self-consistency. The crystals' ionisation energies in HSE06, one-shot or self-consistent, against 9 from photoemission on oxides and GaN: 7% off on average (our mark is 10%), and 3 are too large in size; the changes between them are 71% off (mark 50%), and 24 of 27 go the right way. This missed our marks. A search with twice the effort, from another seed, found a lower form, by over 0.02 J/m², in 0 of 40 bare films that keep their phase. The largest gain was 0.00 J/m², or 0% of their mean surface energy. The records give the forms so found, but a film with no such start may have missed as much. One-shot gaps are wider than self-consistent ones by 10% in TiO2, 32% in CeO2, and within 5% of them in our other compounds that had both."], "members": [{"member": "HfO2", "r²SCAN+rVV10": 4.86, "one-shot HSE06": 6.03, "HSE06": 5.88}, {"member": "ZrO2", "note": "A film that we count as having left this phase is 0.03 J/m² lower in r²SCAN+rVV10. ZrO2's free Pbcn crystal isn't quite a minimum in r²SCAN+rVV10. ", "r²SCAN+rVV10": 4.22, "one-shot HSE06": 5.41, "HSE06": 5.31}, {"member": "Hf0.5Zr0.5O2", "r²SCAN+rVV10": 4.58, "one-shot HSE06": 5.8, "HSE06": 5.69}], "agreement": {"margin": 0.05, "all methods": {"on_each_member's_sign": {"agree": 3, "disagree": 0}, "on_each_pair's_order": {"agree": 3, "disagree": 0}}, "one-shot HSE06 against r²SCAN+rVV10": {"on_each_member's_sign": {"agree": 3, "disagree": 0}, "on_each_pair's_order": {"agree": 3, "disagree": 0}, "mean_difference": 1.19, "mean_absolute_difference_as_percent_of_the_mean_size": 26.2, "mean_absolute_difference_in_changes_between_members_as_percent_of_their_mean_size": 7.8}, "HSE06 against r²SCAN+rVV10": {"on_each_member's_sign": {"agree": 3, "disagree": 0}, "on_each_pair's_order": {"agree": 3, "disagree": 0}, "mean_difference": 1.07, "mean_absolute_difference_as_percent_of_the_mean_size": 23.6, "mean_absolute_difference_in_changes_between_members_as_percent_of_their_mean_size": 14.1}}}, {"quantity": "the crystal's ionisation energy through the film's faces, as their mean, in eV", "methods_and_checks": ["Single points, in VASP unless another code is named, on r²SCAN+rVV10 structures that the learned potential PET-MAD searched, at 0 K with static nuclei. One-shot HSE06 is HSE06's energy and levels on r²SCAN+rVV10's orbitals, without self-consistency. The crystals' ionisation energies in HSE06, one-shot or self-consistent, against 9 from photoemission on oxides and GaN: 7% off on average (our mark is 10%), and 3 are too large in size; the changes between them are 71% off (mark 50%), and 24 of 27 go the right way. This missed our marks. A search with twice the effort, from another seed, found a lower form, by over 0.02 J/m², in 0 of 40 bare films that keep their phase. The largest gain was 0.00 J/m², or 0% of their mean surface energy. The records give the forms so found, but a film with no such start may have missed as much. One-shot gaps are wider than self-consistent ones by 10% in TiO2, 32% in CeO2, and within 5% of them in our other compounds that had both."], "members": [{"member": "HfO2", "r²SCAN+rVV10": 7.1, "one-shot HSE06": 7.83, "HSE06": 7.79}, {"member": "ZrO2", "note": "A film that we count as having left this phase is 0.03 J/m² lower in r²SCAN+rVV10. ZrO2's free Pbcn crystal isn't quite a minimum in r²SCAN+rVV10. ", "r²SCAN+rVV10": 6.66, "one-shot HSE06": 7.42, "HSE06": 7.35}, {"member": "Hf0.5Zr0.5O2", "r²SCAN+rVV10": 6.94, "one-shot HSE06": 7.69, "HSE06": 7.64}], "agreement": {"margin": 0.05, "all methods": {"on_each_member's_sign": {"agree": 3, "disagree": 0}, "on_each_pair's_order": {"agree": 3, "disagree": 0}}, "one-shot HSE06 against r²SCAN+rVV10": {"on_each_member's_sign": {"agree": 3, "disagree": 0}, "on_each_pair's_order": {"agree": 3, "disagree": 0}, "mean_difference": 0.747, "mean_absolute_difference_as_percent_of_the_mean_size": 10.8, "mean_absolute_difference_in_changes_between_members_as_percent_of_their_mean_size": 6.8}, "HSE06 against r²SCAN+rVV10": {"on_each_member's_sign": {"agree": 3, "disagree": 0}, "on_each_pair's_order": {"agree": 3, "disagree": 0}, "mean_difference": 0.693, "mean_absolute_difference_as_percent_of_the_mean_size": 10.0, "mean_absolute_difference_in_changes_between_members_as_percent_of_their_mean_size": 2.3}}}, {"quantity": "the mean surface stress, in N/m", "methods_and_checks": ["Single points, in VASP unless another code is named, on r²SCAN+rVV10 structures that the learned potential PET-MAD searched, at 0 K with static nuclei. One-shot HSE06 is HSE06's energy and levels on r²SCAN+rVV10's orbitals, without self-consistency. It hasn't been checked against measurements. A search with twice the effort, from another seed, found a lower form, by over 0.02 J/m², in 0 of 40 bare films that keep their phase. The largest gain was 0.00 J/m², or 0% of their mean surface energy. The records give the forms so found, but a film with no such start may have missed as much."], "members": [{"member": "HfO2", "r²SCAN+rVV10": -1.91}, {"member": "ZrO2", "note": "A film that we count as having left this phase is 0.03 J/m² lower in r²SCAN+rVV10. ZrO2's free Pbcn crystal isn't quite a minimum in r²SCAN+rVV10. ", "r²SCAN+rVV10": 1.7}, {"member": "Hf0.5Zr0.5O2", "r²SCAN+rVV10": -1.83}]}]}